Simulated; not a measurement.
{"formula": "MgV2O6", "space_group": "C2/m", "property": "relaxed structure and ground state", "method": {"name": "r²SCAN+D4", "program": "dft", "in_general": "The crystal is relaxed with density functional theory in a plane-wave PAW code, using r²SCAN+D4, with spin. That is r²SCAN, a meta-GGA functional, with the D4 correction for dispersion forces. DFT starts from a learned potential's guess (PET-MAD or PET-OMat) where that lies near the starting structure, and from the starting structure too where the guess goes far. A few collinear magnetic orders are tried wherever a moment survives, and the relaxation keeps the starting symmetry unless such an order lowers it. All this is at 0 K, for perfectly ordered crystals, without zero-point energy, spin–orbit coupling or a Hubbard U. D4 adds an attraction between pairs of atoms, whose strength goes by their elements, their numbers of neighbours and their estimated charges, and a term for triples. For many elements the pairs' strength can change abruptly with the number of neighbours, which put steps of up to 40 meV per atom in the energies of their measured crystals as we scaled the cells. Such steps turned up with Be, Na, Mg, K, Ca, Cr, Mn, Fe, Co, Ni, Rb, Sr, Tc, Ru, Pd, In, Sn, Cs, Ba, Eu, Re, Os, Tl and Pb, though seldom with some of them. Smaller ones, of up to about 7 meV per atom, also turned up with some of the other elements, most often Mo and W."}, "notes": ["The dispersion term of r²SCAN+D4 can change abruptly with an atom's number of neighbours. As we scaled measured crystals' cells, this put steps of up to 29 meV per atom in the energies of some with Mg. We didn't check this crystal or its elements' references for such a step. One could make its cell and energy wrong."], "values": {"volume_Å3_per_atom": 11.0, "density_g_per_cm3": 3.73, "formation_energy_eV_per_atom": -2.708, "band_gap_eV": 2.96, "least_direct_gap_eV": 2.97, "magnetic_order": "none"}, "structure": {"cell": {"a": 9.271, "b": 3.445, "c": 6.711, "beta": 112.49}, "sites": [["Mg", "2a", 0, 0, 0], ["V", "4i", 0.1912, 0, 0.6556], ["O", "4i", 0.0359, 0, 0.7211], ["O", "4i", 0.3095, 0, 0.4373], ["O", "4i", 0.3468, 0, 0.8872]], "relaxed_in": "r²SCAN+D4", "starting_structure": "a measured one from the Crystallography Open Database", "before_relaxation": {"space_group": "C2/m", "cell": {"a": 9.279, "b": 3.502, "c": 6.731, "beta": 111.77}, "sites": [["Mg", "2a", 0, 0, 0], ["V", "4i", 0.1949, 0, 0.6564], ["O", "4i", 0.0393, 0, 0.7236], ["O", "4i", 0.307, 0, 0.4348], ["O", "4i", 0.3483, 0, 0.8867]]}}, "measured": ["Measured at an unlisted temperature: a = 9.279 Å, b = 3.502 Å, c = 6.731 Å and β = 111.77° (Ng and Calvo, Canadian Journal of Chemistry 50, 3619, 1972; COD 1522587). The relaxed volume is 2.5% smaller. In the measured cell, the relaxed fractional coordinates put every atom within 0.04 Å of its measured place."], "notes_on_the_results": {"notes": ["Relaxed MgV₂O₆: space group C2/m, 9 atoms in the primitive cell, 11.00 Å³ per atom, 3.73 g/cm³", "Neighbours: Mg has 6 O (2 at 2.02 and 4 at 2.18 Å) [MgO₆ octahedron, angles 75 to 105°]. V has 5 O (4 at 1.66 to 1.83 and 1 at 2.14 Å) [distorted VO₅ square pyramid; 1 more O at 2.60 Å]. O1 has 1 V at 1.66 Å and 1 Mg at 2.02 Å. O2 has 3 V (2 at 1.83 and 1 at 2.14 Å, the nearest two 140° apart). O3 has 1 V at 1.67 Å and 2 Mg at 2.18 Å. The shortest V–V distance is 3.20 Å, Mg–V 3.38 Å and Mg–Mg 3.44 Å.", "DFT ends in this structure both from the starting structure and from a learned potential's guess.", "Formation energy: −2.708 eV per atom, from hcp Mg (space group P6_3/mmc), bcc V (space group Im-3m) and O₂ molecules.", "Magnetism: no moments survive from a start with parallel spins.", "Band gap (r²SCAN+D4): 2.96 eV, indirect, from a point near k = (0.48, 0.37, 0.36) to a point near k = (0.62, 0.38, −0.64). At their nearest, the two edges' k-points lie 0.11 Å⁻¹ apart. The least direct gap is 2.97 eV, at a point near k = (0.51, 0.39, −0.6). Here k is in the reciprocal axes of the conventional cell."]}, "run_times": {"this_calculation": ["r²SCAN+D4 single point, 3 runs (9 atoms): from 7 s (80 k-points, spin-polarised) to 9 s (450 k-points) on 4 vCPUs (AMD EPYC), summing to 24 s.", "r²SCAN+D4 relaxation, 3 runs (9 atoms): from 7 s (108 k-points, 2 steps) to 18 s (80 k-points, 16 steps) on 4 vCPUs (AMD EPYC), summing to 32 s.", "r²SCAN+D4 single point with band energies, 4 runs (9 atoms, 108 k-points): from 5 s (bands at 15 k-points) to 8 s (bands at 180 k-points) on 4 vCPUs (AMD EPYC), summing to 26 s.", "Together these used 5.5 vCPU-minutes."]}}